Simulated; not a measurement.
{"formula": "Mg5PdIn2", "space_group": "I4/mmm", "property": "relaxed structure and formation energy", "method": {"name": "r²SCAN", "program": "dft", "known_error": "On alloys and other crystals with few anions or none in our tests, it missed measured formation enthalpies by 0.05 eV per atom and volumes by 1.5% on average. Its competing phases and elements may have used any of our builds. Put on one zero, their energies agreed within 0.13 meV per atom in nine of ten, but about one magnetic run in fifty ended in another state."}, "notes": ["A learned potential took the relaxation's first steps, and DFT finished it. No distortion of lower symmetry was looked for, except any that an order of spins or orbitals brings, so the crystal may be unstable against one.", "The hull is built from a list of measured and predicted phases of these elements, in the same method. Most of those were relaxed by a learned potential and then loosely by DFT, which in a few left the potential's cell as it was.", "In our tests the cohesive energies of 22 transition metals missed by 0.4 eV per atom on average, and a compound carries its elements' errors in proportion.", "The states at the Fermi level are averaged over about 0.1 eV.", "A label such as Mg1 counts that element's sites, in the structure's order.", "The formation energy is relative to hcp Mg, fcc Pd (ferromagnetic in r²SCAN, unlike the real metal; the moments lower that metal by about 10 meV per Pd atom) and tetragonal In.", "Our list of phases has no other structure of this formula, so none was compared."], "structure": {"cell": {"a": 4.343, "c": 17.302}, "sites": [["Mg", "2a", 0, 0, 0], ["Mg", "8g", 0, 0.5, 0.1148], ["Pd", "2b", 0, 0, 0.5], ["In", "4e", 0, 0, 0.2468]], "relaxed_in": "r²SCAN", "before_relaxation": {"source": "a calculated one from the Alexandria database", "space_group": "I4/mmm", "cell": {"a": 4.54, "c": 16.284}, "sites": [["Mg", "2a", 0, 0, 0], ["Mg", "8g", 0, 0.5, 0.1121], ["Pd", "2b", 0, 0, 0.5], ["In", "4e", 0, 0, 0.2474]]}}, "values": {"formation_energy_eV_per_atom": -0.225, "energy_above_hull_meV_per_atom": 77, "cohesive_energy_eV_per_atom": 2.41, "band_gap_eV": 0.0, "states_at_fermi_level_per_eV_per_atom": 0.35, "unenhanced_sommerfeld_coefficient_mJ_per_K2_per_mol_of_atoms": 0.82, "density_g_per_cm3": 4.66, "volume_Å3_per_atom": 20.4, "magnetic_order": "none", "dimensions_of_bonding": 3, "is_polar": false, "nearest_neighbours_Å": {"Mg–Mg": 2.94, "Mg–Pd": 2.94, "In–In": 3.07}, "neighbours": {"Mg1": "8 Mg at 2.94 Å and 4 Pd at 3.07 Å [cuboctahedron]", "Mg2": "6 Mg (2 at 2.94 and 4 at 3.07 Å), 2 Pd at 2.94 Å and 4 In (2 at 3.15 and 2 at 3.23 Å) [cuboctahedron]", "Pd": "12 Mg (8 at 2.94 and 4 at 3.07 Å) [cuboctahedron]", "In": "4 In at 3.07 Å and 8 Mg (4 at 3.15 and 4 at 3.23 Å) [cuboctahedron]"}, "lowest_mixture_of_other_formulas": [{"formula": "Mg6PdIn2", "space_group": "P-62m", "share_of_atoms": 0.804, "formation_energy_eV_per_atom": -0.283, "structure_is_from": "OQMD"}, {"formula": "Mg5Pd2In4", "space_group": "Pbam", "share_of_atoms": 0.196, "formation_energy_eV_per_atom": -0.38, "structure_is_from": "Alexandria"}], "energy_above_that_mixture_meV_per_atom": 77}, "notes_on_the_results": {"notes": ["No moments survive from a start with parallel spins."]}, "run_times": {"relaxation_and_ground_state": ["The learned potential PET-MAD, first guess at the structure, which DFT may not use (8 atoms): 16 s on 4 vCPUs (AMD EPYC).", "r²SCAN single point, 4 runs (8 atoms): from 5 s (75 k-points, spin-polarised) to 9 s (512 k-points) on 4 vCPUs (AMD EPYC), summing to 28 s.", "r²SCAN relaxation (8 atoms, 243 k-points, 7 steps): 15 s on 4 vCPUs (AMD EPYC).", "r²SCAN relaxation (8 atoms, 512 k-points, 5 steps): 10 s on 16 vCPUs (AMD EPYC).", "r²SCAN single point with band energies (8 atoms, 400 k-points, bands at 157 k-points): 8 s on 16 vCPUs (AMD EPYC).", "Together these used 8.7 vCPU-minutes."]}}